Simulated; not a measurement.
{"series": "Capture at the levels of As_N–Li_Ga in wurtzite GaN", "what_changes": "the charge", "about": "These values are gathered from the members' own records, and the series may have further members that aren't given here. A pair of members is compared in the methods that have both. The methods disagree on it if two put it in opposite orders, each by more than any stated margin, and it's otherwise too close to tell if one is within that margin. Signs are counted likewise. A percentage is null where the mean size is within the margin. Agreement between methods doesn't show that they're right.", "quantities": [{"quantity": "the level above the valence band, in eV", "methods_and_checks": ["DFT, in supercells of 120 to 224 sites, with the screened hybrid HSE06, r²SCAN with 1/ε∞ of exact exchange (DD-r²SCAN), the middle-range hybrid HISS and plain r²SCAN. Each has its own band edges and its own curves, along the line between the two charges' minima. A small v is a vacancy. HSE06's levels passed their lab check, missing 55 measured ones, mostly in Si, Ge and GaN, by 0.13 eV on average (10% of the gap), while HISS's and r²SCAN's failed it. HSE06's differences within a host missed by 0.14 eV, nearly their own mean size, its only three in oxides were about 0.4 eV too shallow, and no gate oxide or silicon nitride was checked."], "members": [{"member": "(+1/0)", "note": "Its own record has further notes. In As_N–Li_Ga(+1), Li has left its site. The search for starts, in HSE06 or r²SCAN, met a state well under its own lowest As_N–Li_Ga(+1), at this charge or another, in which the host had rearranged further or another defect had formed. That state wasn't taken as a start.", "HSE06": 1.12, "DD-r²SCAN": 1.31, "HISS": 1.42}, {"member": "(0/-1)", "note": "Its own record has further notes.", "HSE06": 1.34, "DD-r²SCAN": 1.37, "HISS": 1.52}, {"member": "(-1/-2)", "HSE06": 2.14, "DD-r²SCAN": 2.36, "HISS": 2.45, "r²SCAN": 1.68}], "agreement": {"margin": 0.03, "all methods": {"on_each_member's_sign": {"agree": 3, "disagree": 0}, "on_each_pair's_order": {"agree": 3, "disagree": 0}}, "DD-r²SCAN against HSE06": {"on_each_member's_sign": {"agree": 3, "disagree": 0}, "on_each_pair's_order": {"agree": 3, "disagree": 0}, "mean_difference": 0.147, "mean_absolute_difference_as_percent_of_the_mean_size": 9.6, "mean_absolute_difference_in_changes_between_members_as_percent_of_their_mean_size": 18.6}, "HISS against HSE06": {"on_each_member's_sign": {"agree": 3, "disagree": 0}, "on_each_pair's_order": {"agree": 3, "disagree": 0}, "mean_difference": 0.263, "mean_absolute_difference_as_percent_of_the_mean_size": 17.2, "mean_absolute_difference_in_changes_between_members_as_percent_of_their_mean_size": 12.7}}}, {"quantity": "the mean of the two charges' relaxation energies, in eV", "methods_and_checks": ["DFT, in supercells of 120 to 224 sites, with the screened hybrid HSE06, r²SCAN with 1/ε∞ of exact exchange (DD-r²SCAN), the middle-range hybrid HISS and plain r²SCAN. Each has its own band edges and its own curves, along the line between the two charges' minima. A small v is a vacancy. These missed their lab check: 20 in HSE06, mostly in GaN, were too large by 0.17 eV on average (53% of their mean), as an offset and not a factor, though changes within a host were good to 28%."], "members": [{"member": "(+1/0)", "note": "Its own record has further notes. In As_N–Li_Ga(+1), Li has left its site.", "HSE06": 0.72, "DD-r²SCAN": 0.74, "HISS": 0.81}, {"member": "(0/-1)", "note": "Its own record has further notes.", "DD-r²SCAN": 1.01, "HISS": 1.31}, {"member": "(-1/-2)", "HSE06": 0.5, "DD-r²SCAN": 0.52, "HISS": 0.58, "r²SCAN": 0.44}]}, {"quantity": "the classical barrier to capturing an electron, in eV, where the level is in the gap and the curves give one under 2.5", "methods_and_checks": ["DFT, in supercells of 120 to 224 sites, with the screened hybrid HSE06, r²SCAN with 1/ε∞ of exact exchange (DD-r²SCAN), the middle-range hybrid HISS and plain r²SCAN. Each has its own band edges and its own curves, along the line between the two charges' minima. A small v is a vacancy. These missed their lab check: half of 16 in HSE06 were 0.12 to 2.3 eV where the measured activation energy is under 0.09, so a high one doesn't show that the real capture is slow."], "members": [{"member": "(+1/0)", "note": "Its own record has further notes. In As_N–Li_Ga(+1), Li has left its site."}, {"member": "(0/-1)", "note": "Its own record has further notes. HSE06's and DD-r²SCAN's rest on an extended curve.", "HSE06": 0.03, "HISS": 0.09}, {"member": "(-1/-2)", "r²SCAN": 0.03}]}, {"quantity": "the classical barrier to capturing a hole, in eV, where the level is in the gap and the curves give one under 2.5", "methods_and_checks": ["DFT, in supercells of 120 to 224 sites, with the screened hybrid HSE06, r²SCAN with 1/ε∞ of exact exchange (DD-r²SCAN), the middle-range hybrid HISS and plain r²SCAN. Each has its own band edges and its own curves, along the line between the two charges' minima. A small v is a vacancy. These missed their lab check: half of 16 in HSE06 were 0.12 to 2.3 eV where the measured activation energy is under 0.09, so a high one doesn't show that the real capture is slow."], "members": [{"member": "(+1/0)", "note": "Its own record has further notes. In As_N–Li_Ga(+1), Li has left its site. HISS's rests on an extended curve."}, {"member": "(0/-1)", "note": "Its own record has further notes. HSE06's is not found, as the level stops moving."}, {"member": "(-1/-2)", "note": "HSE06's, DD-r²SCAN's, HISS's and r²SCAN's rest on an extended curve."}]}]}